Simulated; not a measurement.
{"formula": "MnAl2TeO8", "space_group": "Cmmm", "property": "electric field gradients and quadrupole couplings", "method": {"name": "r²SCAN+U (U = 1.7 eV on Mn)", "program": "dft", "known_error": "In our tests on 74 crystals, none a known magnet or with a U, 83 quadrupole couplings lay typically 10% from the measured ones, but small ones can be far off, and in four salts with nearly degenerate d orbitals Fe's Mössbauer splittings were mostly 1.6 to 3 times too large."}, "notes": ["The gradients are for atoms at rest. Vzz is the tensor's principal value of largest size. A coupling is the size of eQVzz/h, for the isotope's tabulated quadrupole moment Q (Stone, IAEA, INDC(NDS)-0833, 2021). A site's number counts its element's sites in the structure's order.", "Spin–orbit coupling is left out, which can move the gradients at and beside Te. In our tests it moved some heavy elements' by next to nothing, and Bi's in Bi₂Se₃ by over half.", "The gradients are those of the magnetic state, whose order, uneven filling of the orbitals or slight distortion can give a site a gradient or an asymmetry that the structure's symmetry forbids. Where it makes a site's atoms differ, the largest is given. An NQR line leaves out the hyperfine field of that order, which would split it.", "The remaining notes are on the crystal's structure and ground state.", "In our tests on oxides, the gap in r²SCAN with a U missed measured ones by 0.5 eV on average, and was about as often too wide as too narrow.", "r²SCAN+U can choose the wrong magnetic order, or give one to a crystal that really has none."], "caution": "Some of these results are doubtful; see the notes after them.", "structure": {"cell": {"a": 6.172, "b": 6.412, "c": 5.829}, "sites": [["Mn", "2a", 0, 0, 0], ["Al", "4l", 0, 0.5, 0.2395], ["Te", "2d", 0, 0, 0.5], ["O", "4g", 0.3037, 0, 0], ["O", "4h", 0.3097, 0, 0.5], ["O", "8n", 0, 0.1951, 0.2498]], "relaxed_in": "r²SCAN+U (U = 1.7 eV on Mn)", "starting_structure": "a calculated one from the Alexandria database"}, "values": {"sites": {"Mn": {"Vzz_1e21_V_per_m2": -7.67, "asymmetry": 0.16, "isotope": "55Mn", "quadrupole_coupling_size_MHz": 61.2, "highest_NQR_line_MHz": 18.3}, "Al": {"Vzz_1e21_V_per_m2": 2.0, "asymmetry": 0.5, "Vzz_axis": "along b (towards a neighbouring O)", "isotope": "27Al", "quadrupole_coupling_size_MHz": 7.09, "highest_NQR_line_MHz": 2.04}, "Te": {"Vzz_1e21_V_per_m2": 3.79, "asymmetry": 0.75}, "O1": {"Vzz_1e21_V_per_m2": 8.0, "asymmetry": 0.99, "isotope": "17O", "quadrupole_coupling_size_MHz": 4.95, "highest_NQR_line_MHz": 1.31}, "O2": {"Vzz_1e21_V_per_m2": 11.1, "asymmetry": 0.7, "isotope": "17O", "quadrupole_coupling_size_MHz": 6.87, "highest_NQR_line_MHz": 1.91}, "O3": {"Vzz_1e21_V_per_m2": -13.0, "asymmetry": 0.56, "isotope": "17O", "quadrupole_coupling_size_MHz": 8.04, "highest_NQR_line_MHz": 2.29}}}, "ground_state": {"method": "r²SCAN+U", "program": "dft", "energy_above_hull_meV_per_atom": 40, "magnetic_order": "antiferromagnetic"}, "notes_on_the_results": {"notes": ["By Löwdin's projections, Al's p orbital along the axis of Vzz holds 0.43 electrons, and the two across it 0.42 each on average. These counts move charge from anions to cations, so they compare only between sites with like neighbours, and to about 0.03 electron. In our tests an imbalance of under 0.2 electron followed the gradient poorly.", "Where the asymmetry is near 1, Vzz's sign and axis say little."]}, "run_times": {"this_property": ["r²SCAN+U single point with electric field gradients (24 atoms, 210 k-points, spin-polarised): 29 s on 16 vCPUs (AMD EPYC).", "r²SCAN+U single point (24 atoms, 210 k-points, spin-polarised): 27 s on 16 vCPUs (AMD EPYC).", "Together these used 15 vCPU-minutes."]}}